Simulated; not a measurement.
{"formula": "GeSe2", "space_group": "I-42d", "property": "point defect", "of": {"defect": "Ge on Se's site"}, "method": {"name": "HSE06 supercell at one k-point, with the atoms relaxed from where r²SCAN+rVV10 left them after a search in PBEsol, and corrected for its size, with r²SCAN+rVV10's changes of energy in a larger supercell of 96 atoms", "program": "VASP 6.6.1, with our DFT code for the band gap and the permittivities, and pydefect 0.10.1 for the correction", "known_error": "This sort of defect wasn't checked systematically, but donors' levels deeper than 0.1 eV were 0.3 eV from measured ones on average, and anion vacancies' 0.5 eV; those tests had no larger supercell and no relaxation in the hybrid."}, "notes": ["Charges from +2 to −2 were calculated, in a supercell of 48 atoms whose images lie 11.6 Å apart. There, at one mean-value k-point, away from Γ, VASP relaxed 24 defect structures with PBEsol, and then, with r²SCAN+rVV10, the best at each charge that the defect held. A relaxation stops, often at its first step in the second functional, once it is predicted to gain under 4 meV more in the first or 8 meV in the second, and that gain is counted. One that runs out of steps may have up to 50 meV left. The size correction (after Kumagai and Oba) uses a static permittivity of 9.4 to 10.5 by axis.", "Only the nearest neighbours are listed, so longer bonds may be left out.", "The remaining notes are on the crystal's structure and ground state.", "The gap in r²SCAN+rVV10 is typically 20 to 30% too narrow, by our tests."], "caution": "Some of these results are doubtful; see the notes after them.", "values": {"host_band_gap_eV": 2.46, "stable_charges": [2, 0, -2], "further_charges_may_be_stable": true, "transition_levels": [{"charges": "+2/0", "above_valence_band_eV": 0.6, "below_conduction_band_eV": 1.86}, {"charges": "0/-2", "above_valence_band_eV": 1.71, "below_conduction_band_eV": 0.75}]}, "structure": {"cell": {"a": 5.796, "c": 9.631}, "sites": [["Ge", "4a", 0, 0, 0], ["Se", "8d", 0.2475, 0.25, 0.125]], "relaxed_in": "r²SCAN+rVV10", "starting_structure": "a calculated one from the Materials Project"}, "ground_state": {"method": "r²SCAN+rVV10", "program": "our DFT code", "energy_above_hull_meV_per_atom": 0, "magnetic_order": "none"}, "notes_on_the_results": {"notes": ["VASP then relaxed the perfect cell and five of the defect's structures in HSE06, on the same lattice but without dispersion forces. The perfect cell's atoms moved by up to 0.02 Å, which gained 0.06 eV, and the defect's structures were given the same moves beforehand. The valence-band top is the perfect cell's highest level, moved by r²SCAN's step from its k-point to the true top. The gap of 2.46 eV is HSE06's by our DFT code on r²SCAN's structure, plus the 0.09 eV by which relaxing widened it at the cell's k-point.", "With r²SCAN+rVV10, VASP also relaxed the states that are stable or nearly so in a larger supercell, of 96 atoms whose images lie 15.1 Å apart, and corrected them likewise. That changed their energies by +0.06 eV at +2, +0.07 eV at +1, +0.03 eV at 0, −0.08 eV at −1 and +0.01 eV at −2. HSE06 wasn't run in that cell, and its energies at those charges are given the same changes.", "As the Fermi level rises through the gap, the defect's charge goes from +2 to 0, then −2. (+2/0) lies 0.60 eV above the valence-band top and 1.86 eV below the conduction-band bottom. It takes more than one electron at once (negative U), and there the charge +1 lies 0.41 eV higher. (0/−2) lies 1.71 eV above the valence-band top and 0.75 eV below the conduction-band bottom. It takes more than one electron at once, but there the charge −1 lies 0.07 eV higher, so near that a negative U isn't shown.", "Counting from the valence-band top, the study from r²SCAN+rVV10's energies, in HSE06's gap of 2.37 eV on r²SCAN's structure, has (+2/0) at 0.49 eV; (0/−2) at 1.57 eV.", "At a charge of −2, it has 1 Se at 2.50 Å and 2 Ge at 2.51 to 2.56 Å, where Se had 2 Ge at 2.36 Å, and lies 0.7 Å off the site, and one Se atom has moved 0.9 Å towards the defect's site. At a charge of 0, it has 2 Ge at 2.55 to 2.67 Å and 1 Se at 2.97 Å, where Se had 2 Ge at 2.36 Å, and lies 0.9 Å off the site. At a charge of +2, it has 4 Se at 2.56 to 2.96 Å, where Se had 2 Ge at 2.36 Å, and lies 1.9 Å off the site, and 2 Se atoms have moved 0.7 Å towards the defect's site.", "The defect's own relaxation in HSE06 gained 0.03 eV at +2, 0.02 eV at +1, 0.01 eV at 0, 0.04 eV at −1 and 0.03 eV at −2.", "The following capture's numbers are only for information, and aren't settled, since one of its two states isn't counted as stable. At a charge of +2 the defect can capture an electron from the conduction-band bottom, which frees 1.45 eV. The atoms then move, by 9.0 amu^½ Å in mass-weighted distance, and give 0.55 eV to phonons, so the emission peaks at 0.90 eV. Of that relaxation, 0.07 eV is the correction for the cell's size, mostly for the ions' polarisation beyond it. The motion and its forces are only those within the cell. By the forces that set off that motion, the phonons' mean energy is 17 meV, and so the Huang–Rhys factor is 32. That makes the band 0.23 eV wide at half its height in the cold, and 0.40 eV at 300 K. The two states' parabolas cross 0.37 eV up, which is the classical barrier to capture without light. Any error in HSE06's gap passes into these energies. This capture is at the level (+2/+1), 1.01 eV above the valence-band top and 1.45 eV below the conduction-band bottom. That isn't among the levels above, since the state at a charge of +1 misses being stable by 0.41 eV where it comes nearest. In that state, with one unpaired electron and 64% of the atoms' spin on two Ge and two Se, it has 5 Se at 2.63 to 3.16 Å and 1 Ge at 2.98 Å, where Se had 2 Ge at 2.36 Å, and lies 1.8 Å off the site.", "HSE06 often makes so wide a gap too narrow, by a few tenths of an eV or, in the widest, by over 2 eV, so levels may lie further from one edge or both than is given, and one just inside the true gap may be missed."]}, "run_times": {"this_property": ["Our DFT code, r²SCAN single point, 2 runs (6 atoms): 5 s (75 k-points) and 11 s (245 k-points) on 4 vCPUs (Intel Xeon 6975P-C).", "Our DFT code, r²SCAN single point with band energies, 3 runs (6 atoms): from 4 s (5×5×5 k-mesh, bands at 4 k-points) to 8 s (75 k-points, bands at 29 k-points) on 4 vCPUs, summing to 18 s.", "Our DFT code, HSE06 single point with band energies (6 atoms, 75 k-points, bands at 8 k-points): 40 s on 16 vCPUs (AMD EPYC).", "Our DFT code, r²SCAN DFPT Γ-point phonons, permittivity and Born charges with their ground state (6 atoms, 5×5×5 k-mesh, 5×5×5 k-mesh for the density and further k-points of its own for the field's response): 64 s on 4 vCPUs (Intel Xeon 6975P-C).", "pydefect, finite-size charge corrections, 29 runs: 2 to 3 s each on 4 vCPUs (AMD EPYC), summing to 61 s.", "Its runs, timed or not, include those on the perfect crystal, and the semilocal search for the defect's structures."]}}